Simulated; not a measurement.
{"formula": "TiPt5As", "space_group": "P4/mmm", "property": "plasma frequency and Fermi velocity", "method": {"name": "r²SCAN", "program": "The DFT code and BoltzTraP2 26.3.1", "known_error": "In our tests on 28 metals, its plasma frequencies missed the measured ones by 13% in the median and were mostly too high, most of all in the magnets Fe and FeSn, at 1.7 and 2.6 times the measured."}, "notes": ["BoltzTraP2 interpolated the bands from 625 irreducible k-points. The sums over the Fermi surface are at 300 K, without spin–orbit coupling. The plasma frequency is Drude's, unscreened. All electrons are taken to have one mean free path λ, which isn't calculated. Correlations that make electrons heavier are left out.", "These are the figures of the magnetic order that is given, and can change much with that order."], "caution": "The crystal's structure or ground state is in some doubt; see the notes after the results.", "values": {"plasma_frequency_eV": 2.66, "rms_fermi_velocity_1e5_m_per_s": 2.42, "resistivity_times_mean_free_path_1e-16_ohm_m2": 19.0, "lowest_plasma_frequency_eV": 2.22, "highest_plasma_frequency_eV": 2.86, "resistivity_times_mean_free_path_along_best_axis_1e-16_ohm_m2": 16.1, "resistivity_times_mean_free_path_along_worst_axis_1e-16_ohm_m2": 29.5}, "structure": {"cell": {"a": 3.95, "c": 7.156}, "sites": [["Ti", "1a", 0, 0, 0], ["Pt", "1c", 0.5, 0.5, 0], ["Pt", "4i", 0, 0.5, 0.2704], ["As", "1d", 0.5, 0.5, 0.5]], "relaxed_in": "r²SCAN", "starting_structure": "a calculated one from the Alexandria database"}, "ground_state": {"method": "r²SCAN", "program": "dft", "energy_above_hull_meV_per_atom": 48, "magnetic_order": "antiferromagnetic", "kind_of_order_is_decided_in_this_method": false}, "notes_on_the_results": {"notes": ["The plasma frequency is 2.86 eV in the ab plane and 2.22 along c, with a root mean square of 2.66. On their own k-mesh, these sums have 0.74 states per eV and atom at the Fermi level.", "The resistivity times λ is 16.1 × 10⁻¹⁶ Ω m² in the ab plane and 29.5 along c, with a harmonic mean of 19.0.", "The remaining notes are on the crystal's structure and ground state.", "The magnetic order is undecided, since the lowest states are too close to rank with confidence. Only some starts reach its moments, and DFT often gives such a metal moments that the real one lacks, so this one's may not be real.", "Spin–orbit coupling takes the ground state's largest spin moment from 0.16 to 0.03 μB."]}, "run_times": {"this_property": ["r²SCAN single point with band energies, 8 runs (14 atoms, 400 k-points, spin-polarised): from 24 s (bands at 46 k-points) to 82 s (bands at 320 k-points) on 16 vCPUs (AMD EPYC), summing to 7.2 min.", "BoltzTraP2, band interpolation and Boltzmann transport, 4 runs (14 atoms, 20 bands): from 5 s (46 irreducible k-points) to 8 s (625 irreducible k-points) on 4 vCPUs (AMD EPYC), summing to 25 s.", "Together these used 1.9 vCPU-hours."]}}